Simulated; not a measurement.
{"title": "The residual resistivity of amorphous Ir65B35", "composition, at.%": {"Ir": 65.0, "B": 35.0}, "series": ["The residual resistivity of amorphous Ir–B"], "method": "The Kubo–Greenwood formula, summed by our own script on the levels and velocities of plane-wave PAW DFT in VASP 6.6.1, in r²SCAN, PBEsol and LDA, all on structures that PBEsol relaxed at 520 eV on 2×2×2 k-points. Each method has one self-consistent run on each cell, on 8 other inequivalent k-points, at 400 eV, with a Gaussian smearing of 0.1 eV and the PBE PAW datasets B and Ir. The runs have no spin, and no moments were tried. A periodic cell conducts perfectly by itself, so each one's conductivity, as a mean over directions, was summed with an added scattering rate η of 0.1 to 0.5 eV (a Lorentzian's half width), and fitted to 1/(ρ + aη) + cη. The result is the cells' mean ρ, and the extrapolation is our own. The atoms are at rest, so it leaves out phonons, as well as grain boundaries, surfaces, spin–orbit coupling and localisation beyond the cell.", "structures found by": "Three glasses of 140 atoms in a cube were quenched on the learned potential PET-MAD-XS, which has no spin, with every mass set to 40 u. Each random packing was held at 4200 K for 4 ps, cooled to 1260 K at a fixed volume, in 20 ps, and then further at zero pressure. The learned potential PET-MAD relaxed its atoms, and PBEsol then relaxed those and its volume. That is a far faster quench than any real one, and a deposited film may be less dense, differently ordered, partly crystalline or of several phases.", "our tests": "We haven't tested the size of the glass's cell, or the speed of its quench.", "lab check": "This method missed its lab check on glasses. r²SCAN (or PBEsol, for one with moments) was off by a factor of 1.5 on average, where our limit for passing is 1.35, against the measured resistivities of 14 amorphous alloys of transition metals with Si, Al or N. It was too low for 12 of them, and sevenfold too low for the richest in Si. It also put two of Ti with Si in the wrong order, among three pairs that differ only in composition. All were of two elements, only one had N, and none had Cu, Ru, Rh, Ir, B, C, O or two transition metals.", "results": {"r²SCAN": {"the residual resistivity, in µΩ·cm": 139, "the same from each cell alone, µΩ·cm": [143, 136, 138], "the same from η of 0.2 to 0.6 eV, µΩ·cm": 139, "states at the Fermi level, per eV and atom": 0.59}, "PBEsol": {"the residual resistivity, in µΩ·cm": 136, "the same from each cell alone, µΩ·cm": [139, 134, 135], "the same from η of 0.2 to 0.6 eV, µΩ·cm": 136, "states at the Fermi level, per eV and atom": 0.64}, "LDA": {"the residual resistivity, in µΩ·cm": 134, "the same from each cell alone, µΩ·cm": [137, 133, 133], "the same from η of 0.2 to 0.6 eV, µΩ·cm": 134, "states at the Fermi level, per eV and atom": 0.64}}, "the methods' range, as % of their mean": 4, "each element's rough share of the states at the Fermi level within the atoms' spheres, in r²SCAN, %": {"Ir": 97, "B": 3}, "the relaxed cells, in PBEsol": {"density, g/cm³": 17.8, "shortest and typical distance from an atom of the first element to the nearest of the second, Å": {"B–B": [1.78, 2.47], "B–Ir": [2.01, 2.1], "Ir–Ir": [2.52, 2.65]}}, "the first cell": {"vectors, Å": [[11.896, 0.0, 0.0], [0.0, 11.896, 0.0], [0.0, 0.0, 11.896]], "atoms, Å": [["B", 6.76, 11.23, 8.59], ["B", 0.37, 11.44, 10.1], ["B", 8.18, 7.47, 8.92], ["B", 7.69, 3.97, 8.77], ["B", 3.47, 4.45, 9.07], ["B", 5.24, 7.27, 11.55], ["B", 1.3, 7.71, 4.84], ["B", 11.87, 8.72, 8.58], ["B", 10.49, 7.91, 11.35], ["B", 6.62, 1.03, 11.3], ["B", 2.82, 7.16, 7.68], ["B", 9.11, 11.03, 2.08], ["B", 9.59, 11.7, 3.77], ["B", 1.88, 0.75, 9.38], ["B", 5.45, 7.31, 5.96], ["B", 11.88, 0.89, 5.56], ["B", 2.31, 7.7, 3.16], ["B", 6.17, 5.05, 9.2], ["B", 0.53, 3.19, 11.4], ["B", 10.21, 7.9, 1.38], ["B", 10.06, 3.35, 2.05], ["B", 0.68, 4.93, 6.43], ["B", 8.3, 2.16, 11.4], ["B", 3.13, 1.68, 1.14], ["B", 7.19, 1.44, 3.5], ["B", 8.42, 5.96, 2.05], ["B", 7.77, 3.11, 3.02], ["B", 0.67, 0.2, 2.38], ["B", 2.15, 8.75, 11.04], ["B", 3.03, 4.83, 4.1], ["B", 8.52, 10.2, 10.97], ["B", 0.93, 11.43, 6.22], ["B", 9.57, 4.72, 5.59], ["B", 11.23, 2.6, 8.24], ["B", 4.89, 10.26, 0.3], ["B", 5.23, 6.25, 1.63], ["B", 4.94, 3.18, 3.91], ["B", 1.06, 10.45, 1.59], ["B", 0.75, 3.24, 2.98], ["B", 9.83, 10.69, 8.01], ["B", 6.74, 9.26, 2.7], ["B", 4.37, 3.04, 10.33], ["B", 8.06, 9.39, 4.87], ["B", 4.38, 11.2, 10.04], ["B", 2.59, 2.39, 6.33], ["B", 1.49, 6.13, 1.35], ["B", 6.2, 0.11, 5.42], ["B", 3.51, 9.91, 6.82], ["B", 0.34, 5.77, 9.36], ["Ir", 4.51, 5.69, 7.73], ["Ir", 8.28, 10.65, 6.5], ["Ir", 1.05, 2.01, 1.36], ["Ir", 6.13, 7.15, 9.54], ["Ir", 4.39, 1.09, 6.3], ["Ir", 10.29, 6.61, 3.02], ["Ir", 1.51, 9.46, 6.25], ["Ir", 8.36, 8.02, 11.03], ["Ir", 10.95, 2.69, 6.07], ["Ir", 2.47, 5.94, 5.93], ["Ir", 2.37, 6.23, 9.56], ["Ir", 9.72, 6.04, 0.42], ["Ir", 8.25, 3.81, 1.06], ["Ir", 10.05, 11.45, 10.02], ["Ir", 5.9, 9.14, 4.63], ["Ir", 8.53, 3.48, 6.94], ["Ir", 1.71, 9.63, 3.6], ["Ir", 5.19, 0.93, 3.73], ["Ir", 8.31, 4.92, 3.91], ["Ir", 4.27, 7.91, 2.52], ["Ir", 5.54, 1.01, 9.35], ["Ir", 9.24, 2.81, 9.57], ["Ir", 8.94, 1.16, 5.18], ["Ir", 3.36, 11.53, 8.25], ["Ir", 6.76, 2.94, 4.97], ["Ir", 2.52, 2.01, 10.98], ["Ir", 11.14, 10.61, 2.92], ["Ir", 4.12, 3.75, 5.84], ["Ir", 11.83, 11.71, 0.28], ["Ir", 5.06, 10.53, 2.36], ["Ir", 4.35, 9.03, 10.53], ["Ir", 4.59, 8.33, 7.74], ["Ir", 8.74, 7.49, 5.0], ["Ir", 7.43, 11.17, 3.73], ["Ir", 11.85, 1.6, 10.02], ["Ir", 8.83, 8.97, 2.74], ["Ir", 1.98, 0.93, 4.92], ["Ir", 1.25, 3.76, 9.25], ["Ir", 0.14, 9.26, 10.6], ["Ir", 5.62, 10.65, 6.93], ["Ir", 2.25, 8.94, 8.81], ["Ir", 6.39, 8.77, 0.68], ["Ir", 7.13, 8.21, 6.95], ["Ir", 7.07, 1.07, 7.11], ["Ir", 2.37, 11.05, 10.79], ["Ir", 3.71, 10.82, 4.8], ["Ir", 1.45, 3.63, 4.95], ["Ir", 8.94, 6.23, 7.34], ["Ir", 2.22, 4.56, 11.74], ["Ir", 10.2, 8.69, 7.1], ["Ir", 0.63, 7.04, 7.56], ["Ir", 11.04, 4.7, 7.81], ["Ir", 6.61, 3.18, 10.58], ["Ir", 6.0, 4.39, 2.56], ["Ir", 6.49, 10.8, 10.74], ["Ir", 10.49, 7.19, 9.34], ["Ir", 0.39, 6.66, 11.48], ["Ir", 6.72, 5.49, 6.17], ["Ir", 0.03, 10.75, 8.1], ["Ir", 6.45, 1.87, 1.46], ["Ir", 8.24, 9.67, 8.94], ["Ir", 6.85, 7.07, 2.95], ["Ir", 11.25, 8.59, 4.59], ["Ir", 2.85, 9.58, 1.09], ["Ir", 10.87, 4.09, 3.86], ["Ir", 0.41, 8.28, 1.73], ["Ir", 11.41, 1.46, 3.61], ["Ir", 4.82, 5.95, 4.4], ["Ir", 1.11, 1.44, 7.51], ["Ir", 11.11, 6.16, 5.52], ["Ir", 10.34, 2.26, 0.2], ["Ir", 3.47, 2.45, 8.43], ["Ir", 9.04, 1.44, 2.45], ["Ir", 3.13, 7.09, 0.08], ["Ir", 8.29, 5.48, 9.99], ["Ir", 10.76, 11.03, 5.58], ["Ir", 10.04, 9.8, 0.47], ["Ir", 11.82, 4.51, 1.29], ["Ir", 1.1, 6.01, 3.46], ["Ir", 3.58, 8.19, 5.2], ["Ir", 9.75, 0.96, 7.72], ["Ir", 2.75, 0.08, 2.48], ["Ir", 5.95, 3.4, 7.79], ["Ir", 4.69, 5.17, 10.79], ["Ir", 4.58, 0.44, 0.08], ["Ir", 4.44, 3.26, 0.66], ["Ir", 6.93, 6.07, 0.37], ["Ir", 10.89, 4.57, 10.52], ["Ir", 3.42, 5.26, 2.11], ["Ir", 3.15, 2.69, 3.05], ["Ir", 8.47, 0.17, 0.19]]}, "run_times": ["melting and quenching, on the learned potential PET-MAD-XS, 3 runs (140 atoms): 857 to 1,618 s each on 4 vCPUs (AMD EPYC, Intel Xeon).", "relaxations with the learned potential PET-MAD, and not DFT, 3 runs (140 atoms): 40 to 95 s each on 4 vCPUs (Intel Xeon).", "PBEsol relaxation, in VASP, 8 runs (140 atoms): 423 to 3,890 s each on 32 vCPUs (AMD EPYC, Intel Xeon).", "r²SCAN single point with optical matrix elements, in VASP, 3 runs (140 atoms): 879 to 1,474 s each on 32 vCPUs (AMD EPYC).", "PBEsol single point with optical matrix elements, in VASP, 3 runs (140 atoms): 676 to 893 s each on 32 vCPUs (AMD EPYC).", "LDA single point with optical matrix elements, in VASP, 3 runs (140 atoms): 596 to 923 s each on 32 vCPUs (AMD EPYC, Intel Xeon)."]}